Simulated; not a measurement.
{"formula": "Mg2Mn3ScS8", "space_group": "C2/m", "property": "pair of antisites", "of": {"defect": "Mn and Sc on each other's sites", "charge": 0}, "method": {"name": "r²SCAN supercell, relaxed in a fixed cell", "program": "dft", "known_error": "It wasn't checked against measurement; in our tests larger cells changed it by up to 0.52 eV, and may change it by more where the two atoms aren't neighbours or leave their sites."}, "notes": ["Two nearby atoms of unlike elements, from among Mg, Mn and Sc, were exchanged in a ferrimagnetic supercell of 56 atoms that repeats every 10.6 Å, and all atoms were relaxed in the fixed cell.", "An element's sites are numbered in the order in which the structure lists them.", "The remaining notes are on the crystal's structure and ground state.", "r²SCAN can give a metal moments that are too large, or that the real one lacks, and can choose the wrong order."], "caution": "The crystal's structure or ground state is in some doubt; see the notes after the results.", "structure": {"cell": {"a": 12.43, "b": 7.504, "c": 7.506, "beta": 127.13}, "sites": [["Mg", "4i", 0.376, 0, 0.6318], ["Mn", "2a", 0, 0, 0], ["Mn", "4e", 0.25, 0.25, 0], ["Sc", "2c", 0, 0, 0.5], ["S", "4i", 0.2367, 0, 0.2243], ["S", "4i", 0.2551, 0, 0.7937], ["S", "8j", 0.0114, 0.2298, 0.7651]], "relaxed_in": "r²SCAN", "starting_structure": "a calculated one from the Alexandria database"}, "values": {"energy_to_exchange_two_nearby_atoms_eV": 0.0}, "ground_state": {"method": "r²SCAN", "program": "dft", "energy_above_hull_meV_per_atom": 64, "magnetic_order": "ferrimagnetic"}, "notes_on_the_results": {"notes": ["The cheapest pair is Mn2–Sc (3.63 Å), whose exchange takes 0.00 eV.", "The mean distance to the atoms that were nearest to each site goes from 2.47 to 2.58 Å with Sc on Mn2's site (6 S) and from 2.56 to 2.45 Å with Mn on Sc's site (6 S, which end at 2.34 to 2.54 Å).", "The exchanged atoms' moments: Mn −3.6 μB, against +3.7 on its own site. Each is counted in a sphere whose size follows the atom's shortest bond, so part of a change can come from that. It changes the crystal's net moment by −7.73 μB.", "The swap is set against the supercell relaxed without it, which lies 0.03 eV under the undistorted crystal. A learned potential (PET-OMat) gave DFT its first guesses, and found no other low minimum by pushing the atoms around this pair, leaving aside any in which it goes back. Also relaxed: Mg–Mn1 (4.19 Å), 0.01 eV higher; Mn1–Sc (3.75 Å), 0.04 eV higher; Mg–Mn2 (4.42 Å), 0.06 eV higher; Mg–Mn2 (4.34 Å), 0.06 eV higher; Mg–Mn2 (4.15 Å), 0.07 eV higher; Mg–Mn1 (4.35 Å), 0.08 eV higher; Mg–Sc (4.15 Å), 0.89 eV higher; Mg–Sc (4.39 Å), 0.89 eV higher. Part of that comparison is only on the relaxation's coarser k-points.", "The remaining notes are on the crystal's structure and ground state.", "The crystal's relaxation began in space group R-3m with 14 atoms in the primitive cell, and didn't keep that symmetry.", "Against the structure on which the magnetic orders were first compared, the lowest one's relaxation strains the crystal by up to 4.7% and shifts atoms by up to 0.12 Å.", "The ground state's bands, in r²SCAN, touch or overlap only slightly, and that functional can close a real gap."]}, "run_times": {"this_property": ["The learned potential PET-OMat, relaxations of a supercell with an antisite pair (56 atoms, 9 defect positions): 31 s on 16 vCPUs (Intel Xeon).", "r²SCAN relaxation in a fixed cell, 12 runs (56 atoms, 16 k-points, spin-polarised): from 60 s (5 steps) to 2.9 min (6 steps) on 16 vCPUs, summing to 17 min.", "r²SCAN single point, 24 runs (spin-polarised): from 36 s (56 atoms, 16 k-points) to 6.8 min (56 atoms, 128 k-points) on 16 vCPUs (AMD EPYC), summing to 55 min.", "r²SCAN single point (14 atoms, 4×4×4 k-mesh, spin-polarised): 14 s on 4 vCPUs (AMD EPYC).", "Together these used 19 vCPU-hours.", "Its runs, timed or not, include those on the perfect crystal."]}}